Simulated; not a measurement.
{"formula": "WO2", "space_group": "P4_2/mnm", "property": "core-level shift in X-ray photoemission", "of": {"line": "O 1s", "reference": "IrO₂, in space group 136"}, "method": {"name": "r²SCAN without a U or spin–orbit coupling, with a core electron lifted to the Fermi level on one atom in a supercell of 48 atoms, and the valence electrons relaxed (ΔSCF). Our own script subtracts the reference crystal's result", "program": "VASP 6.6.1", "known_error": "Our only tests on magnets were ten lines of Fe, Co, Ni, NiO, Co₃Sn₂S₂, CuBi₂O₄ and VN (to which r²SCAN gives moments), of which divalent Cu's lay 1.5 eV below the measured one, and the others from 0.7 below to 0.4 above, while in ionic oxides without moments most lines were about 1 eV too high."}, "notes": ["The spins were started in the crystal's ferromagnetic order, but without its U. The reference, IrO₂, is calculated with no moments allowed, so any shift includes what the moments themselves do.", "A positive shift is a higher binding energy than the reference's. The initial-state part is from the level's depth in the ground state, and the screening part is positive where the hole is screened less well than in the reference. Satellites, vibrations and surfaces are left out.", "The level's depth is from the crystal's own cell, and the screening part from two runs of the supercell with the same settings, with the hole and without. There the hole's atom is a species of its own, and the others may have softer PAW files.", "The reference was calculated at its measured structure.", "The remaining notes are on the crystal's structure and ground state.", "The magnetic orders were compared without spin–orbit coupling, which is strong on W, and can change which is lowest.", "r²SCAN+U can choose the wrong magnetic order, or give one to a crystal that really has none."], "caution": "Some of these results are doubtful; see the notes after them.", "structure": {"cell": {"a": 4.649, "c": 3.243}, "sites": [["W", "2a", 0, 0, 0], ["O", "4f", 0.3038, 0.3038, 0]], "relaxed_in": "r²SCAN+U (U = 3 eV on W)", "starting_structure": "a calculated one from the Materials Project"}, "values": {"binding_energy_from_the_fermi_level_eV": 530.85, "binding_energy_shift_eV": 0.85, "initial_state_part_eV": 0.34, "screening_part_eV": 0.51, "counted_from": "the Fermi level", "reference_counted_from": "the Fermi level"}, "ground_state": {"method": "r²SCAN+U", "program": "our DFT code", "energy_above_hull_meV_per_atom": 0, "magnetic_order": "ferromagnetic"}, "notes_on_the_results": {"notes": ["A magnetic oxide or halide that has no gap here may be a false metal, whose orbitals can rearrange throughout the supercell once the hole lowers the symmetry, and so make the hole too cheap. A cell of 24 atoms gives the same cost within 0.1 eV, which shows no sign of such a rearrangement. It doesn't tell whether the real crystal has a gap.", "The remaining notes are on the crystal's structure and ground state.", "One compound that might be among its lowest competing phases, W₈O₂₁ (from the Materials Project, space group Pbam, with 116 atoms in its primitive cell), went uncalculated, so the energy above the hull may be too low.", "The lowest calculated mixture of competing phases rests on the fitted energy of W, with which that metal's compounds are usually off by 0.1 eV for each of its atoms, and seldom by over 0.3. Alloys and other metal-rich compounds of W are left out in r²SCAN+U, and one of them might lower the mixture.", "The gap depends on the magnetic order: on the k-points of the final runs in r²SCAN+U, an order with opposed spins at +19.4 meV per W has a gap of about 0.6 eV, where the given order has none.", "The crystal comes out as a metal with its U, which suits insulators: a U favours moments, and an order of charges or orbitals that would open a gap can be missed.", "A U works against bonds between atoms of Mo or W, and favours moments in their place: in our tests with r²SCAN, it removed the pairs of MoO₂'s measured structure, and took the real La₂Mo₂O₇ from 9 to 67 meV per atom above the hull. Here such atoms have moments and lie near enough to bond, so those moments, the structure and any gap may be false, and the crystal may seem more stable than it is."]}, "run_times": {"this_property": ["VASP, r²SCAN ground state with its core levels, 2 runs (6 atoms): 61 s (1,408 k-points) and 80 s (1,296 k-points, spin-polarised) on 16 vCPUs (AMD EPYC).", "VASP, r²SCAN ΔSCF core-level binding energy from a ground state and a core-hole run, 3 runs (75 k-points): from 6.3 min (24 atoms, spin-polarised) to 16 min (48 atoms, spin-polarised) on 16 vCPUs, summing to 37 min.", "Together these used 11 vCPU-hours.", "Its runs, timed or not, include those on its reference."]}}